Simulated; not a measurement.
{"formula": "ZnGa2O4", "space_group": "Fd-3m", "property": "the optical frequencies, with the atoms that move in each", "method": {"name": "lattice dynamics at Γ, starting from the crystal as relaxed in vdW-DF-cx", "program": "VASP 6.6.1", "run_in": "vdW-DF-cx", "as_run": ["VASP calculated the vibrations at Γ from displacements in vdW-DF-cx, for the relaxed crystal."], "in_general": "The harmonic frequencies at the zone centre of the primitive cell are calculated in the ground state's own method and magnetic order, for a metal or an insulator. They leave out the longitudinal shift, anharmonicity and the rest of the zone, so they can't show that a crystal is stable. Against 15 or more crystals' measurements, r²SCAN's and HSE06's highest frequency was typically 2 or 3% off, more if soft. Our DFT code gives the force constants, or VASP the forces on displaced atoms, from which our own scripts take them. The scripts impose the crystal's symmetry and the acoustic sum rule, and find the modes."}, "notes": ["VASP calculated the vibrations at Γ from displacements in vdW-DF-cx, for the relaxed crystal."], "structure": {"origin_choice": 2, "cell": {"a": 8.366}, "sites": [["Zn", "8a", 0.125, 0.125, 0.125], ["Ga", "16d", 0.5, 0.5, 0.5], ["O", "32e", 0.2613, 0.2613, 0.2613]], "relaxed_in": "vdW-DF-cx", "starting_structure": "a calculated one from the Materials Project"}, "values": {"lowest_optical_vibration_at_Γ_in_cm⁻¹": 125, "highest_vibration_at_Γ_without_the_longitudinal_shift_in_cm⁻¹": 682}, "notes_on_the_results": {"notes": ["Optical vibrations at Γ in cm⁻¹, each with the element that has the largest share of its kinetic energy: 125 (×3, 93% Ga), 166 (×3, 54% Zn), 177 (×3, 95% Zn), 209 (×2, 99% Ga), 322 (×3, 71% Ga), 323 (×3, 100% O), 355 (×2, 100% O), 383 (×3, 67% O), 392 (99% Ga), 409 (×3, 93% O), 450 (×3, 96% O), 530 (×2, 99% O), 542 (×3, 90% O), 580 (×3, 99% O), 670 (99% O), 682 (100% O). In a polar crystal these are the transverse frequencies.", "Each element's frequency in cm⁻¹, if one of its atoms moved in every primitive cell, all in step, with the other atoms held, as a root mean square over sites and directions: Zn 203, Ga 257 and O 466. The root mean square of all the frequencies at Γ, with the three acoustic ones as zero, is 386 cm⁻¹."]}, "run_times": {"this_calculation": ["VASP, vdW-DF-cx forces in one displaced cell for Γ phonons, 6 runs (14 atoms, 5×5×5 k-mesh): 89 s to 3.4 min each on 16 vCPUs (AMD EPYC), summing to 12 min."]}}